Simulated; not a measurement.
{"formula": "CdSe", "space_group": "F-43m", "property": "barrier to an ion's migration", "of": {"ion": "Cd", "charge": 2, "mechanism": "interstitial", "path": "the easiest"}, "method": {"name": "HSE06 in a supercell, on paths from nudged elastic bands in the learned potential PET-MAD", "program": "The DFT code, with UPET 0.3.1 and ASE 3.30 for the paths", "known_error": "In our tests on 21 barriers of charged defects in insulators, nearly all of them vacancies, HSE06 missed the measured one by 0.16 eV on average and was too low in 17, where r²SCAN missed by 0.13 eV."}, "notes": ["The barrier is the least energy, above the lowest form of one isolated interstitial, at which the hops that were found join into an endless path. The energy to make the interstitial, its binding to other defects, and zero-point motion are left out.", "The potential's own values, the hops' lengths and the size corrections come from structures that the learned potential PET-MAD relaxed and DFT didn't. The potential was trained on r²SCAN, and has no notion of charge.", "Each energy has its own size correction, for the strain between the defect and its periodic copies, which the potential finds in a cell of 324 atoms.", "HSE06 samples the supercell's whole zone with one special k-point.", "The search follows a limited number of forms and hops, and can miss a lower path.", "Fixed settings of the search for hops, unless a run says otherwise: BFGS relaxes the defect's forms to 0.015 eV/Å or for 150 steps, whichever comes first. A band starts with 5 to 9 images between its ends, and has springs of 1 eV/Å² and the improved tangent. FIRE moves it to 0.3 eV/Å or for 25 steps, and then, with its top image climbing and looser limits for the others, to 0.04 eV/Å or for 80 steps. A band that passes a resting place is split there. A top image that hasn't settled is then moved on its own, by BFGS. A hop is given up if its ends relax to other places, if over 0.12 eV/Å is left on its top image, or if an atom jumps over 2.2 Å between images. In a larger cell BFGS relaxes each form and saddle to 0.01 eV/Å or for 110 steps, with a saddle kept from moving along its band. Any band still running 120 minutes into the search is stopped, and so is any relaxation at 180 minutes.", "Fixed settings of DFT's correction of a hop: it takes up to 10 quasi-Newton steps, which start from the potential's force constants and move no atom over 0.2 Å. They end once the next is predicted to change the energy by under 0.02 eV, or 0.06 after the last that is allowed, and that change is added. A saddle whose first forces reach 0.15 eV/Å (rms) is also tested by a step off it, if any step is left. HSE06 takes its own such steps after the semilocal functional's, from that one's geometry and force constants wherever it has settled the cell."], "caution": "The crystal's structure or ground state is in some doubt; see the notes after the results.", "structure": {"cell": {"a": 6.101}, "sites": [["Cd", "4a", 0, 0, 0], ["Se", "4c", 0.25, 0.25, 0.25]], "relaxed_in": "r²SCAN+rVV10", "starting_structure": "a calculated one from the Materials Project"}, "values": {"barrier_eV": 0.55, "path_crosses_the_crystal": "in all three directions", "hops_calculated_in_DFT": [{"between": "form A and form B", "length_Å": 2.64, "direction": "along ⟨111⟩", "saddle_above_the_lowest_form_eV": 0.55}, {"between": "form B and form B", "atoms_move_by_Å": [2.64, 2.63], "saddle_above_the_lowest_form_eV": 0.72}], "neighbours_of_the_moving_ion": {"at_the_limiting_saddle": "3 Se at 2.62 Å and 3 Cd at 2.91 Å", "nearest_other_atom_there": "Cd at 3.56 Å", "nearest_Se_there_had_they_not_moved": "2.60 Å"}, "size_correction_in_the_barrier_eV": 0.01, "by_the_learned_potential_alone": {"barrier_eV": 0.52, "energies_along_the_limiting_hop_without_size_correction_eV": [0.0, 0.11, 0.32, 0.46, 0.51, 0.43, 0.36], "limiting_hop_bows_by_Å": 0.0}}, "ground_state": {"method": "r²SCAN+rVV10", "program": "dft", "energy_above_hull_meV_per_atom": 0, "magnetic_order": "none"}, "notes_on_the_results": {"notes": ["The supercell has 54 atoms and repeats every 12.9 Å, with the crystal's lattice held. The interstitial is made by adding Cd²⁺, against a uniform background charge, so no polaron goes with it. The lattice is r²SCAN+rVV10's, and HSE06's own could give another barrier. Nothing is added to HSE06 for the dispersion forces that the ground state's method has. The potential has no notion of charge, so its own energies may be those of another charge.", "As the potential relaxes it, without DFT, the interstitial can rest in several forms. Form A is at (0.00, 0.00, 0.50), with 4 Se at 2.66 Å and 6 Cd at 3.24 Å. Form B, which is 0.36 eV higher, is at (0.25, 0.25, 0.75), with 6 Se at 2.99 Å and 4 Cd at 2.96 Å.", "For the interstitial, DFT's energy is that of a structure which the potential relaxed and DFT didn't, since DFT's forces on it were already small.", "For comparison, r²SCAN+rVV10 by the DFT code puts the limiting saddle 0.49 eV above the same form of the interstitial, with the same correction for the cell's size, where HSE06 has 0.55. The semilocal functional's forces were already small for the interstitial, which it left as the potential had relaxed it.", "On the interstitial as the potential had relaxed it, HSE06 found forces of 0.07 eV/Å (rms), so small that the gain from relaxing was only estimated. On the saddle as r²SCAN+rVV10 had relaxed it, HSE06 found forces of 0.02 eV/Å (rms), so small that the gain from relaxing was only estimated.", "In the supercell the potential has 0.51 eV for the saddle that limits its own easiest path, and on the same structures, with no atom moved, a second potential, PET-OMat, has 0.40 eV.", "The remaining notes are on the crystal's structure and ground state.", "At its size, the gap in r²SCAN+rVV10 is typically 20 to 40% too narrow, by our tests, and can be under half the real one."]}, "run_times": {"this_property": ["HSE06 single point, 4 runs: from 6 s (2 atoms, 5×5×5 k-mesh) to 85 s (55 atoms, 1 k-point, charged cell) on 16 vCPUs (AMD EPYC), summing to 4.0 min.", "r²SCAN+rVV10 single point, 6 runs: from 3 s (2 atoms, 5×5×5 k-mesh) to 40 s (55 atoms, 1 k-point, charged cell) on 4 vCPUs (AMD EPYC), summing to 3.1 min.", "The learned potential PET-MAD, relaxations and nudged elastic bands for an interstitial's hops (55 atoms, at least 2 paths, minima and saddles relaxed again with 325 atoms): 72 s on 16 vCPUs (AMD EPYC).", "The learned potential PET-MAD, finite-difference Hessian to precondition DFT's steps, 3 runs (55 atoms): 42 to 51 s each on 4 vCPUs (AMD EPYC), summing to 2.4 min.", "Together these used 1.8 vCPU-hours."]}}